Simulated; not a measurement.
{"formula": "LaAgTiO4", "space_group": "P4/nmm", "property": "vacancy", "of": {"defect": "Ag vacancy", "charge": 0}, "method": {"name": "r²SCAN supercell, relaxed in a fixed cell", "program": "dft", "known_error": "In 25 pure metals the vacancy's energy was 0.3 eV from the measured one on average and up to 1.1 eV off, and five vacancies other than O's in compounds with a gap were 0.2 to 1.1 eV too low; no alloy or metallic compound was checked, and of magnetic compounds only two oxides, whose O vacancies were 0.3 and 0.9 eV too high."}, "notes": ["It is in a supercell of 112 atoms that repeats every 10.5 Å.", "In the compound the chemical potential of Ag is at most its element's, and wherever it is lower, the vacancy costs less by as much.", "Only the neutral defect was calculated, though in a crystal with a gap a charged one may cost less.", "The remaining notes are on the crystal's structure and ground state.", "r²SCAN puts Cu's and Ag's filled d levels too high, so such a compound's gap is typically 0.8 to 1.5 eV too narrow, and can close."], "caution": "Some of these results are doubtful; see the notes after them.", "structure": {"origin_choice": 2, "cell": {"a": 3.717, "c": 13.532}, "sites": [["Ag", "2c", 0.25, 0.25, 0.0759], ["La", "2c", 0.25, 0.25, 0.3923], ["Ti", "2c", 0.25, 0.25, 0.7739], ["O", "2c", 0.25, 0.25, 0.5692], ["O", "2c", 0.25, 0.25, 0.9046], ["O", "4f", 0.75, 0.25, 0.2649]], "relaxed_in": "r²SCAN", "starting_structure": "a measured one from the Crystallography Open Database"}, "values": {"formation_energy_with_its_atom_put_in_its_element_eV": 0.59, "the_same_with_no_atom_moved_eV": 1.38, "element_as": "fcc Ag (space group Fm-3m)", "change_of_net_moment_muB": null}, "ground_state": {"method": "r²SCAN", "program": "dft", "energy_above_hull_meV_per_atom": 83, "magnetic_order": "none"}, "notes_on_the_results": {"notes": ["Relaxing moves the nearest atoms: 5 O by 0.02 to 0.30 Å outwards. The distances that shorten by 0.4 Å or more, to under 3.6 Å, are 1 Ag–O from 2.64 to 2.07 Å, 2 Ag–Ag from 3.72 to 3.11 Å, 1 Ag–Ti from 4.09 to 3.35 Å, 2 Ag–O from 4.38 to 3.42 Å and 1 O–O from 3.68 to 3.26 Å. One further Ag atom moves by 1.7 Å.", "It has no moment in this cell, where both spins share an odd number of electrons equally, though a lone vacancy would have at least one unpaired. The crystal's gap in r²SCAN is 1.93 eV, and the vacancy leaves 1.0 empty states about 0.1 eV above the valence band.", "Many real oxides, nitrides and halides trap a hole on one or two anions beside a cation's vacancy, and a functional without exact exchange tends to spread it. So such a vacancy's empty levels may lie much deeper in the gap, and nothing here shows that it is a shallow acceptor.", "A learned potential (PET-OMat) gave DFT its first guess. It also pushed the atoms around this vacancy to look for other minima, and the lowest that it reached in that way led DFT to the form that counts. Such a search can miss a still lower one. Also relaxed: the same site from its first guess, 0.26 eV higher (its largest move is O's 0.38 Å)."]}, "run_times": {"this_property": ["The learned potential PET-OMat, relaxations of a supercell with a vacancy (111 atoms, 1 defect position): 2.1 min on 16 vCPUs (AMD EPYC).", "r²SCAN relaxation in a fixed cell, 6 runs (4 k-points): from 27 s (111 atoms, 6 steps) to 1.7 min (112 atoms, 11 steps) on 16 vCPUs (AMD EPYC), summing to 6.6 min.", "r²SCAN single point, 7 runs (111 atoms): from 40 s (4 k-points, spin-polarised) to 1.9 min (18 k-points) on 16 vCPUs (AMD EPYC), summing to 7.7 min.", "r²SCAN single point, 3 runs: from 8 s (14 atoms, 32 k-points) to 74 s (111 atoms, 4 k-points) on 4 vCPUs (AMD EPYC), summing to 94 s.", "Together these used 4.5 vCPU-hours.", "Its runs, timed or not, include those on the perfect crystal, but not any shared ones behind its element's energy."]}}